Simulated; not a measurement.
{"formula": "Sc4SeS3", "space_group": "Cmmm", "property": "plasma frequency and Fermi velocity", "method": {"name": "r²SCAN", "program": "The DFT code and BoltzTraP2 26.3.1", "known_error": "In our tests on 28 metals, its plasma frequencies missed the measured ones by 13% in the median and were mostly too high, most of all in the magnets Fe and FeSn, at 1.7 and 2.6 times the measured."}, "notes": ["BoltzTraP2 interpolated the bands from 1547 irreducible k-points. The sums over the Fermi surface are at 300 K, without spin–orbit coupling. The plasma frequency is Drude's, unscreened. All electrons are taken to have one mean free path λ, which isn't calculated. Correlations that make electrons heavier are left out."], "caution": "The crystal's structure or ground state is in some doubt; see the notes after the results.", "values": {"plasma_frequency_eV": 3.97, "rms_fermi_velocity_1e5_m_per_s": 4.88, "resistivity_times_mean_free_path_1e-16_ohm_m2": 16.3, "lowest_plasma_frequency_eV": 3.29, "highest_plasma_frequency_eV": 4.67, "resistivity_times_mean_free_path_along_best_axis_1e-16_ohm_m2": 12.6, "resistivity_times_mean_free_path_along_worst_axis_1e-16_ohm_m2": 22.4}, "structure": {"cell": {"a": 7.48, "b": 10.549, "c": 3.724}, "sites": [["Sc", "4g", 0.2283, 0, 0], ["Sc", "4j", 0, 0.2384, 0.5], ["Se", "2c", 0.5, 0, 0.5], ["S", "2d", 0, 0, 0.5], ["S", "4e", 0.25, 0.25, 0]], "relaxed_in": "r²SCAN", "starting_structure": "a calculated one from the Alexandria database"}, "ground_state": {"method": "r²SCAN", "program": "dft", "energy_above_hull_meV_per_atom": 32, "magnetic_order": "none"}, "notes_on_the_results": {"notes": ["The plasma frequency is 4.67 eV along c, 3.83 along b and 3.29 along a, with a root mean square of 3.97.", "The resistivity times λ is 12.6 × 10⁻¹⁶ Ω m² along c, 16.5 along b and 22.4 along a, with a harmonic mean of 16.3.", "The remaining notes are on the crystal's structure and ground state.", "Another structure of this formula, one built by analogy with a form of Y₄SeS₃, in space group P6_3/mmc, lies 21 meV per atom below the crystal."]}, "run_times": {"this_property": ["r²SCAN single point with band energies (8 atoms, 324 k-points, bands at 100 k-points): 13 s on 4 vCPUs (AMD EPYC).", "r²SCAN single point with band energies, 6 runs (8 atoms, 324 k-points): from 8 s (bands at 235 k-points) to 26 s (bands at 1,547 k-points) on 16 vCPUs (AMD EPYC), summing to 74 s.", "BoltzTraP2, band interpolation and Boltzmann transport, 4 runs (8 atoms, 6 bands): from 3 s (100 irreducible k-points) to 11 s (1,547 irreducible k-points) on 4 vCPUs (Intel Xeon), summing to 21 s.", "Together these used 22 vCPU-minutes."]}}